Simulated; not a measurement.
{"material": "amorphous SiO₂/largely crystalline HfO₂ with an oxide layer of 75% Ta and 25% Sn", "family": "dipole layers between amorphous silica and largely crystalline hafnia", "design": {"dopant": "Ta", "codopant": "Sn", "share": 25}, "added_cations_1e14_per_cm2": {"Sn": 1.81, "Ta": 5.44}, "method": "Learned potentials made this structure. NEP89 quenched the two films, and PET-MAD relaxed them, and then, with every mass set to 25 u, melted the middle of the stack at 5000 K, held it at 3200 K for 4.5 ps, cooled it to 1400 K in 9 ps and then to 100 K, and relaxed it. r²SCAN at 500 eV (PAW, Γ point, dipole correction) then relaxed it for up to 12 steps, towards 0.12 eV/Å. Atoms tagged 0 stayed where the potentials put them, and those tagged 2 moved as one body. The undoped stacks' and crystalline oxides' values were calculated beforehand in the DFT code, with the same PAW files. A threshold shift is the vacuum step of a blank, which is the same stack with a layer of HfO₂, less this stack's.", "check_against_measurements": "This method missed its check: for six elements, differences between mean shifts were 0.32 V off, where 0.25 was allowed and predicting no change gives 0.44. That supports a large change's direction, and not its size. The other quantities are unchecked. No measured shift was compared for Sn.", "limits": "There is no silicon channel, gate metal or fixed charge, and the layer was put at the interface by hand. The potentials have no explicit long-range electrostatics. PET-MAD's energies favour large dipoles more than r²SCAN's do, so it probably exaggerates differences between layers. The slab's free faces can set its gap. The melt's height is fixed by an assumed volume for each oxide, which the added thickness mostly repeats.", "note": "This is one small glass. Its step scatters from glass to glass by 0.6 to 1.2 V, depending on the layer, so only the mean of many is a prediction. A state's shares are as the DFT code divides it among the atoms, and another division would give other shares.", "zero_of_the_shifts": "The blank only adds HfO₂ to HfO₂, which should shift nothing, yet its vacuum step lies 0.26 ± 0.05 V from that of the stack with no layer, for an unknown cause. So the zero of these shifts is unsure by about that much, and those from the blank were mostly more negative than the measured ones. This layer's mean shift is negative from the blank and positive from the stack with no layer, so the calculation doesn't show which way it moves a threshold.", "threshold_shift_of_all_cells_V": {"mean": -0.155, "standard_error": 0.073, "cells": 118, "mean_from_the_stack_with_no_layer": 0.145}, "r2SCAN": {"vacuum_step_hafnia_less_silica_eV": -1.996, "slab_gap_eV": 3.591, "highest_filled_state_shares": {"O": 0.95, "Si": 0.01, "Hf": 0.01, "Ta": 0.03, "Sn": 0.0}, "lowest_empty_state_shares": {"O": 0.52, "Si": 0.01, "Hf": 0.05, "Ta": 0.14, "Sn": 0.27}, "threshold_shift_V": 0.356, "largest_force_left_eV_per_angstrom": 0.104, "dopants": {"Sn": {"effective_coordination_number": 4.34, "oxygen_bond_angstrom": 1.981, "share_of_its_oxygens_on_Si": 0.25, "share_of_its_oxygens_on_Hf": 0.38}, "Ta": {"effective_coordination_number": 4.64, "oxygen_bond_angstrom": 1.908, "share_of_its_oxygens_on_Si": 0.25, "share_of_its_oxygens_on_Hf": 0.42}}, "Si_O_Si_bridges": 43, "oxygens_on_one_Si": 10, "O_O_bonds": 0}, "HSE06_on_that_structure": {"vacuum_step_hafnia_less_silica_eV": -2.154, "slab_gap_eV": 4.684}, "structure_from_the_learned_potentials": {"cell_angstrom": [10.5, 10.5, 30.0], "elements": "O O Si O Si O Si O O O O Si O Si O O Si O O O O O O Si O O O O Si O O O Si Si Si O O Si O O Si O Si O O Si Si O O Si O Si Si O Si Si O O O O O O O O O O O Si O O Si Si O O Hf Hf O O O Hf Hf O O O O Hf Hf O Hf O Hf Hf O O O O O O O Hf Hf O O O O O O O O O Hf Hf O O O Hf Hf O O Hf O Hf O O O O Hf O Hf Hf O Hf Hf O O O O O Hf O Hf O O O Ta O O Sn O O O O Ta O O O O Ta O Ta O O O Ta O Ta O Sn O O O", "tags": "000011001110110101010000001100001000010110110011101011110100011001001010111221221112122122212111212211112111122112121222212221112221122212121221111111111111111111111111111", "positions_angstrom": [[2.664, 7.051, 7.624], [5.564, 3.476, 8.095], [6.219, 0.589, 7.125], [2.446, 10.055, 9.035], [3.571, 3.096, 13.538], [6.356, 0.107, 10.548], [6.163, 3.412, 6.595], [1.375, 8.033, 5.591], [5.891, 1.732, 15.185], [7.144, 6.825, 10.263], [9.708, 6.727, 9.616], [8.824, 4.387, 7.413], [3.271, 3.458, 15.136], [5.605, 3.72, 11.47], [7.292, 1.156, 8.237], [10.03, 7.504, 12.066], [5.41, 6.345, 6.101], [4.33, 6.938, 9.999], [6.736, 7.254, 5.792], [10.375, 9.84, 10.098], [0.376, 8.959, 7.843], [8.032, 5.595, 8.093], [9.531, 3.603, 8.653], [0.558, 3.048, 8.675], [3.46, 4.846, 8.674], [6.916, 9.828, 6.391], [5.107, 3.302, 12.985], [6.739, 2.766, 10.739], [0.179, 8.973, 6.244], [4.008, 6.889, 5.407], [3.392, 2.081, 8.696], [5.607, 4.732, 5.778], [1.138, 3.939, 11.62], [7.649, 8.38, 6.583], [3.836, 6.4, 8.551], [9.908, 4.815, 6.272], [5.872, 1.86, 6.128], [9.909, 0.378, 11.246], [5.21, 6.528, 7.7], [1.449, 7.864, 10.146], [10.171, 3.178, 14.183], [7.77, 8.082, 8.193], [5.686, 6.833, 10.926], [0.998, 5.501, 11.217], [9.162, 8.438, 5.945], [3.307, 0.58, 8.073], [8.196, 6.832, 9.089], [7.853, 7.654, 13.953], [0.813, 0.946, 11.822], [0.934, 4.253, 6.167], [2.487, 3.783, 12.539], [4.21, 3.451, 8.959], [7.265, 1.345, 9.967], [3.845, 10.074, 11.4], [1.083, 9.197, 9.26], [5.427, 9.833, 11.679], [0.987, 2.714, 5.545], [4.333, 3.431, 10.548], [1.383, 4.032, 7.696], [1.86, 5.415, 5.534], [4.829, 0.07, 7.821], [1.108, 3.131, 10.2], [8.808, 1.312, 10.487], [2.594, 0.757, 6.618], [7.766, 3.491, 6.613], [5.8, 4.967, 15.207], [0.278, 0.039, 5.738], [2.464, 6.873, 6.004], [5.669, 8.208, 11.782], [0.528, 1.597, 7.927], [0.298, 6.894, 10.798], [1.073, 1.298, 6.397], [0.668, 1.972, 14.75], [0.916, 9.407, 13.554], [8.382, 5.122, 20.525], [2.451, 8.667, 24.172], [0.98, 8.67, 22.778], [7.475, 1.448, 18.867], [8.951, 8.678, 22.571], [2.453, 1.665, 24.171], [6.423, 7.152, 18.711], [10.223, 0.014, 20.881], [4.907, 6.866, 20.864], [1.305, 10.418, 24.593], [10.068, 1.632, 18.903], [2.452, 5.163, 24.169], [10.369, 3.416, 23.056], [2.531, 10.135, 19.952], [7.706, 5.169, 24.156], [3.75, 6.916, 24.542], [5.115, 6.918, 23.066], [3.698, 1.603, 20.442], [3.749, 10.416, 24.547], [4.964, 1.42, 18.927], [7.706, 7.064, 20.392], [4.33, 3.881, 18.142], [8.952, 1.668, 22.574], [6.525, 5.177, 19.394], [0.984, 5.166, 22.773], [5.113, 10.417, 23.069], [3.973, 5.306, 19.803], [7.658, 10.374, 20.9], [7.678, 8.966, 18.754], [9.785, 5.084, 19.077], [3.697, 8.671, 22.586], [0.602, 6.56, 17.334], [7.5, 3.283, 20.583], [1.87, 1.979, 19.819], [1.541, 3.24, 17.303], [6.227, 8.669, 22.773], [5.116, 3.416, 23.066], [0.612, 3.452, 19.134], [10.069, 3.339, 20.946], [6.229, 1.666, 22.779], [7.344, 7.019, 16.941], [10.37, 6.918, 23.055], [3.827, 8.603, 20.472], [9.002, 6.921, 24.524], [6.559, 10.415, 24.591], [7.704, 8.669, 24.158], [8.955, 5.17, 22.571], [2.389, 10.445, 12.685], [1.305, 3.418, 24.593], [9.0, 10.42, 24.534], [3.701, 1.664, 22.585], [10.154, 6.991, 20.939], [8.903, 8.74, 20.412], [4.586, 3.454, 20.725], [7.707, 1.666, 24.162], [10.367, 10.42, 23.059], [3.749, 3.413, 24.542], [6.338, 10.395, 19.376], [8.74, 1.65, 20.486], [6.229, 5.169, 22.772], [6.56, 3.421, 24.587], [1.308, 6.915, 24.587], [1.959, 4.896, 19.617], [9.0, 3.419, 24.527], [0.766, 6.682, 19.302], [3.701, 5.164, 22.586], [6.239, 3.146, 18.844], [0.983, 1.669, 22.777], [6.561, 6.919, 24.586], [4.907, 10.424, 20.986], [1.015, 6.008, 15.646], [5.986, 9.404, 15.774], [3.587, 0.915, 16.162], [6.928, 3.342, 15.322], [3.501, 9.542, 14.164], [0.195, 7.206, 14.623], [0.137, 4.445, 15.105], [1.289, 0.495, 17.333], [9.735, 8.674, 13.548], [10.424, 3.511, 12.619], [8.598, 2.938, 14.394], [5.752, 5.342, 11.62], [2.881, 6.097, 15.613], [1.999, 1.869, 16.133], [9.095, 9.309, 15.446], [4.868, 0.14, 14.803], [5.813, 10.474, 13.123], [3.32, 1.494, 13.58], [2.574, 7.256, 19.808], [7.537, 8.334, 15.601], [4.577, 6.334, 18.056], [0.864, 0.125, 19.139], [0.112, 8.814, 19.054], [4.294, 4.985, 16.461], [9.092, 10.095, 12.438], [7.209, 3.556, 17.232], [5.119, 8.779, 18.945]]}, "structure_after_r2SCAN": {"cell_angstrom": [10.5, 10.5, 30.0], "elements": "O O Si O Si O Si O O O O Si O Si O O Si O O O O O O Si O O O O Si O O O Si Si Si O O Si O O Si O Si O O Si Si O O Si O Si Si O Si Si O O O O O O O O O O O Si O O Si Si O O Hf Hf O O O Hf Hf O O O O Hf Hf O Hf O Hf Hf O O O O O O O Hf Hf O O O O O O O O O Hf Hf O O O Hf Hf O O Hf O Hf O O O O Hf O Hf Hf O Hf Hf O O O O O Hf O Hf O O O Ta O O Sn O O O O Ta O O O O Ta O Ta O O O Ta O Ta O Sn O O O", "tags": "000011001110110101010000001100001000010110110011101011110100011001001010111221221112122122212111212211112111122112121222212221112221122212121221111111111111111111111111111", "positions_angstrom": [[2.664, 7.051, 7.624], [5.564, 3.476, 8.095], [6.219, 0.589, 7.125], [2.446, 10.055, 9.035], [3.646, 3.116, 13.479], [6.472, 0.075, 10.522], [6.163, 3.412, 6.595], [1.375, 8.033, 5.591], [6.078, 1.664, 15.152], [7.194, 6.81, 10.274], [9.749, 6.709, 9.552], [8.824, 4.387, 7.413], [3.424, 3.479, 15.082], [5.668, 3.7, 11.427], [7.292, 1.156, 8.237], [10.015, 7.478, 11.986], [5.41, 6.345, 6.101], [4.358, 6.923, 10.0], [6.736, 7.254, 5.792], [10.394, 9.814, 10.104], [0.376, 8.959, 7.843], [8.032, 5.595, 8.093], [9.531, 3.603, 8.653], [0.558, 3.048, 8.675], [3.46, 4.846, 8.674], [6.916, 9.828, 6.391], [5.184, 3.234, 12.934], [6.803, 2.755, 10.703], [0.179, 8.973, 6.244], [4.008, 6.889, 5.407], [3.392, 2.081, 8.696], [5.607, 4.732, 5.778], [1.219, 3.958, 11.576], [7.649, 8.38, 6.583], [3.836, 6.4, 8.551], [9.908, 4.815, 6.272], [5.872, 1.86, 6.128], [9.98, 0.387, 11.232], [5.21, 6.528, 7.7], [1.484, 7.859, 10.12], [10.291, 3.137, 14.126], [7.77, 8.082, 8.193], [5.724, 6.819, 10.913], [1.062, 5.515, 11.18], [9.162, 8.438, 5.945], [3.307, 0.58, 8.073], [8.221, 6.831, 9.075], [7.952, 7.634, 13.919], [0.905, 0.942, 11.768], [0.934, 4.253, 6.167], [2.578, 3.843, 12.499], [4.21, 3.451, 8.959], [7.34, 1.337, 9.944], [3.962, 10.144, 11.345], [1.094, 9.19, 9.247], [5.527, 9.828, 11.638], [0.987, 2.714, 5.545], [4.378, 3.403, 10.54], [1.383, 4.032, 7.696], [1.86, 5.415, 5.534], [4.829, 0.07, 7.821], [1.159, 3.133, 10.176], [8.883, 1.322, 10.466], [2.594, 0.757, 6.618], [7.766, 3.491, 6.613], [5.943, 4.923, 15.094], [0.278, 0.039, 5.738], [2.464, 6.873, 6.004], [5.708, 8.201, 11.762], [0.528, 1.597, 7.927], [0.328, 6.88, 10.739], [1.073, 1.298, 6.397], [0.748, 1.908, 14.663], [1.069, 9.304, 13.37], [8.605, 5.058, 20.352], [2.668, 8.603, 23.988], [1.198, 8.606, 22.595], [7.69, 1.399, 18.694], [9.168, 8.614, 22.388], [2.67, 1.601, 23.988], [6.614, 7.073, 18.587], [10.445, -0.044, 20.703], [5.153, 6.816, 20.686], [1.522, 10.354, 24.409], [10.276, 1.562, 18.713], [2.669, 5.099, 23.986], [10.586, 3.352, 22.873], [2.77, 10.076, 19.767], [7.923, 5.104, 23.972], [3.967, 6.851, 24.358], [5.332, 6.853, 22.883], [3.904, 1.518, 20.26], [3.966, 10.352, 24.363], [5.177, 1.362, 18.765], [7.932, 7.013, 20.229], [4.532, 3.844, 18.023], [9.169, 1.603, 22.39], [6.737, 5.11, 19.265], [1.201, 5.101, 22.59], [5.33, 10.353, 22.885], [4.169, 5.235, 19.683], [7.88, 10.299, 20.7], [7.908, 8.898, 18.542], [10.002, 5.013, 18.903], [3.914, 8.607, 22.402], [0.782, 6.544, 17.18], [7.725, 3.217, 20.431], [2.067, 1.897, 19.646], [1.749, 3.133, 17.133], [6.444, 8.604, 22.589], [5.333, 3.352, 22.882], [0.824, 3.382, 18.943], [10.296, 3.271, 20.764], [6.446, 1.601, 22.596], [7.534, 6.868, 16.833], [10.588, 6.853, 22.871], [4.042, 8.542, 20.289], [9.219, 6.856, 24.341], [6.776, 10.351, 24.407], [7.921, 8.604, 23.974], [9.172, 5.105, 22.388], [2.494, 10.46, 12.617], [1.522, 3.353, 24.409], [9.218, 10.356, 24.351], [3.918, 1.6, 22.402], [10.368, 6.919, 20.764], [9.133, 8.678, 20.212], [4.796, 3.373, 20.573], [7.924, 1.602, 23.978], [10.584, 10.356, 22.875], [3.966, 3.348, 24.358], [6.562, 10.334, 19.183], [8.96, 1.586, 20.301], [6.446, 5.104, 22.588], [6.777, 3.356, 24.404], [1.525, 6.85, 24.404], [2.167, 4.821, 19.419], [9.217, 3.355, 24.344], [0.986, 6.61, 19.137], [3.918, 5.099, 22.402], [6.44, 3.091, 18.706], [1.2, 1.604, 22.593], [6.778, 6.855, 24.402], [5.14, 10.361, 20.807], [1.193, 5.97, 15.499], [6.159, 9.328, 15.76], [3.823, 0.892, 16.137], [7.06, 3.308, 15.215], [3.615, 9.589, 14.127], [0.353, 7.138, 14.463], [0.29, 4.392, 15.045], [1.504, 0.409, 17.145], [9.859, 8.653, 13.474], [10.523, 3.504, 12.57], [8.716, 2.906, 14.302], [5.788, 5.318, 11.6], [3.062, 6.095, 15.484], [2.212, 1.798, 15.934], [9.306, 9.231, 15.387], [5.058, 0.066, 14.796], [5.922, 10.468, 13.082], [3.269, 1.542, 13.628], [2.782, 7.161, 19.723], [7.733, 8.27, 15.589], [4.751, 6.291, 17.938], [1.094, 0.077, 18.946], [0.341, 8.752, 18.894], [4.445, 4.969, 16.349], [9.19, 10.124, 12.456], [7.408, 3.53, 17.105], [5.337, 8.718, 18.785]]}, "run_times": ["melt and quench of 2 cells with the learned potential PET-MAD, 64 runs (171 atoms): 2,475 to 5,397 s each on 4 vCPUs (AMD EPYC, Intel Xeon).", "r²SCAN relaxation, 128 runs (171 atoms): 139 to 2,448 s each on 16 vCPUs (AMD EPYC, Intel Xeon).", "HSE06 single point, 4 runs (171 atoms): 484 to 1,053 s each on 16 vCPUs (AMD EPYC, Intel Xeon)."]}